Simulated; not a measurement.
{"formula": "Nb3Mo2Pd", "space_group": "P4/mmm", "property": "Bader charges", "method": {"name": "r²SCAN, with Bader's analysis of the density", "program": "our DFT code", "known_error": "In our tests on over 100 crystals, our DFT code's and VASP's mean charges of an element differed by 0.01 e in the median, and by about 0.3 e at most, in perchlorates, where our DFT code's match a calculation with all the electrons."}, "notes": ["Sites are numbered by element in the order of the structure's list, and are given only where an element's atoms differ by 0.05 e or more.", "A Bader charge is not an oxidation state: in a salt it's usually smaller, and in an alloy it also counts how the atoms share the space.", "Our own script averages the atoms' charges, and gives any maximum of the density on a bond between two like atoms of a non-metal or metalloid to those atoms.", "Electrons between the atoms, as in an electride, count as an atom's unless the density has a maximum there."], "structure": {"cell": {"a": 3.249, "c": 9.507}, "sites": [["Nb", "1a", 0, 0, 0], ["Nb", "2g", 0, 0, 0.3259], ["Mo", "2h", 0.5, 0.5, 0.1713], ["Pd", "1d", 0.5, 0.5, 0.5]], "relaxed_in": "r²SCAN", "starting_structure": "a calculated one from the Alexandria database"}, "values": {"mean_charges_e": {"Nb": 0.75, "Mo": -0.56, "Pd": -1.14}, "charges_of_unlike_sites_e": {"Nb1": 0.64, "Nb2": 0.81}, "mean_basin_volumes_Å3": {"Nb": 14.9, "Mo": 18.0, "Pd": 19.5}}, "ground_state": {"method": "r²SCAN", "program": "our DFT code", "energy_above_hull_meV_per_atom": 66, "magnetic_order": "none"}, "run_times": {"this_property": ["Our DFT code, r²SCAN single point with Bader charges (6 atoms, 864 k-points): 18 s on 4 vCPUs (AMD EPYC)."]}}